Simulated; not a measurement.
{"formula": "Ba2Au4In3Ga", "space_group": "P-4m2", "property": "Bader charges", "method": {"name": "r²SCAN, with Bader's analysis of the density", "program": "our DFT code", "known_error": "In our tests on over 100 crystals, our DFT code's and VASP's mean charges of an element differed by 0.01 e in the median, and by about 0.3 e at most, in perchlorates, where our DFT code's match a calculation with all the electrons."}, "notes": ["Sites are numbered by element in the order of the structure's list, and are given only where an element's atoms differ by 0.05 e or more.", "A Bader charge is not an oxidation state: in a salt it's usually smaller, and in an alloy it also counts how the atoms share the space.", "Our own script averages the atoms' charges, and gives any maximum of the density on a bond between two like atoms of a non-metal or metalloid to those atoms.", "Electrons between the atoms, as in an electride, count as an atom's unless the density has a maximum there.", "The values leave out spin–orbit coupling."], "values": {"mean_charges_e": {"Ba": 1.33, "Au": -1.03, "In": 0.41, "Ga": 0.22}, "charges_of_unlike_sites_e": {"Au1": -0.9, "Au2": -0.9, "Au3": -1.16}, "mean_basin_volumes_Å3": {"Ba": 27.2, "Au": 28.9, "In": 22.1, "Ga": 19.9}}, "structure": {"cell": {"a": 4.856, "c": 10.861}, "sites": [["Ba", "2g", 0, 0.5, 0.2502], ["Au", "1a", 0, 0, 0], ["Au", "1b", 0.5, 0.5, 0], ["Au", "2g", 0, 0.5, 0.6203], ["In", "1c", 0.5, 0.5, 0.5], ["In", "2g", 0, 0.5, 0.876], ["Ga", "1d", 0, 0, 0.5]], "relaxed_in": "r²SCAN", "starting_structure": "a calculated one from the Alexandria database"}, "ground_state": {"method": "r²SCAN", "program": "our DFT code", "energy_above_hull_meV_per_atom": 28, "magnetic_order": "none"}, "run_times": {"this_property": ["Our DFT code, r²SCAN single point with Bader charges (10 atoms, 384 k-points): 42 s on 4 vCPUs (AMD EPYC)."]}}